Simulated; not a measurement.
{"formula": "C32H20CrF10O4P2", "space_group": "P-1", "property": "Bader charges", "method": {"name": "r²SCAN+rVV10, with Bader's analysis of the density", "program": "our DFT code", "known_error": "In our tests on over 100 crystals, our DFT code's and VASP's mean charges of an element differed by 0.01 e in the median, and by about 0.3 e at most, in perchlorates, where our DFT code's match a calculation with all the electrons."}, "notes": ["Sites are numbered by element in the order of the structure's list, and are given only where an element's atoms differ by 0.05 e or more.", "A Bader charge is not an oxidation state: in a salt it's usually smaller, and in an alloy it also counts how the atoms share the space.", "Our own script averages the atoms' charges, and gives any maximum of the density on a bond between two like atoms of a non-metal or metalloid to those atoms.", "The remaining notes are on the crystal's structure and ground state.", "In a crystal of molecules, the gap in r²SCAN+rVV10 was typically 35 to 45% narrower than by G₀W₀ in our tests."], "structure": {"cell": {"a": 7.876, "b": 9.084, "c": 11.616, "alpha": 109.64, "beta": 94.71, "gamma": 101.85}, "sites": [["Cr", "1a", 0, 0, 0], ["H", "2i", -0.0213, 0.5057, 0.1387], ["H", "2i", 0.1329, 0.9486, 0.2533], ["H", "2i", 0.1678, 0.7223, 0.0948], ["H", "2i", 0.2478, 0.4654, 0.4233], ["H", "2i", 0.2841, 0.9352, 0.4404], ["H", "2i", 0.3975, 0.4504, 0.6113], ["H", "2i", 0.4164, 0.187, 0.6224], ["H", "2i", 0.3826, 0.4544, 0.844], ["H", "2i", 0.4294, 0.3247, 0.1992], ["H", "2i", 0.4876, 0.7466, 0.1041], ["C", "2i", 0.0962, 0.1431, 0.9243], ["C", "2i", 0.1307, 0.7033, 0.7454], ["C", "2i", 0.1184, 0.5134, 0.1448], ["C", "2i", 0.1778, 0.2074, 0.3246], ["C", "2i", 0.1898, 0.0592, 0.3311], ["C", "2i", 0.1912, 0.4009, 0.1751], ["C", "2i", 0.229, 0.985, 0.0433], ["C", "2i", 0.226, 0.6371, 0.1199], ["C", "2i", 0.2406, 0.8008, 0.6786], ["C", "2i", 0.2542, 0.3488, 0.4267], ["C", "2i", 0.2756, 0.0515, 0.4375], ["C", "2i", 0.3388, 0.3404, 0.533], ["C", "2i", 0.3497, 0.1921, 0.5389], ["C", "2i", 0.3717, 0.4132, 0.1782], ["C", "2i", 0.4053, 0.6502, 0.1244], ["C", "2i", 0.4779, 0.5373, 0.1535], ["P", "2i", 0.0606, 0.2172, 0.1861], ["O", "2i", 0.1582, 0.2334, 0.8805], ["O", "2i", 0.3706, 0.9832, 0.0753], ["F", "2i", 0.0748, 0.5501, 0.6614], ["F", "2i", 0.1514, 0.779, 0.5691], ["F", "2i", 0.2453, 0.6996, 0.8386], ["F", "2i", 0.2864, 0.9582, 0.7465], ["F", "2i", 0.3876, 0.7505, 0.6584]], "relaxed_in": "r²SCAN+rVV10", "starting_structure": "a measured one from the Crystallography Open Database"}, "values": {"mean_charges_e": {"Cr": 1.1, "H": 0.07, "C": 0.18, "P": 1.65, "O": -1.21, "F": -0.67}, "charges_of_unlike_sites_e": {"C1": 0.88, "C2": 0.8, "C3": -0.02, "C4": -0.65, "C5": -0.02, "C6": -0.66, "C7": 0.88, "C8": -0.03, "C9": 1.94, "C10": -0.02, "C11": -0.02, "C12": -0.02, "C13": -0.03, "C14": -0.04, "C15": -0.03, "C16": -0.02}, "mean_basin_volumes_Å3": {"Cr": 8.5, "H": 6.4, "C": 10.3, "P": 10.9, "O": 18.7, "F": 14.9}}, "ground_state": {"method": "r²SCAN+rVV10", "program": "our DFT code", "energy_above_hull_meV_per_atom": 366, "magnetic_order": "none"}, "notes_on_the_results": {"notes": ["The basins leave out 6% of the cell, where the density is under 0.001 electrons per bohr³.", "The remaining notes are on the crystal's structure and ground state.", "Its volume ends 8% smaller than in the measured structure from which it began. The calculation leaves out thermal and zero-point expansion."]}, "run_times": {"this_property": ["Our DFT code, r²SCAN+rVV10 single point with Bader charges (69 atoms, 60 k-points): 1.7 min on 16 vCPUs (Intel Xeon)."]}}